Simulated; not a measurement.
{"material": "amorphous Hf₇₁Ta₂₉ oxide", "nominal_atomic_percent": {"Hf": 22.58, "O": 68.2, "Ta": 9.22}, "how_its_cells_were_made": "The learned potential PET-MAD-S 1.6 cooled 6 melts of about 101 atoms (starting temperature 4300 to 4500 K) at 94 to 99 K/ps, with its pressure corrected to DFT's, to 45% of their starting temperature, and then to 300 K in a few ps. VASP, in r²SCAN+rVV10 without spin, then relaxed each glass's atoms and volume at 0 K. Springs kept the hot anions from pairing. So fast a quench leaves more disorder than a real glass has, and the composition may really crystallise or unmix.", "cell": "Number 1 of 6. One cell's values scatter about the glass's.", "atoms_in_the_cell": {"Hf": 23, "O": 71, "Ta": 10}, "structure": {"method": "A learned potential's quench, last relaxed in r²SCAN+rVV10 by our DFT code.", "cubic_cell_side_angstrom": 10.993, "positions_angstrom": {"Hf": [[7.51, 0.88, 6.84], [10.88, 8.0, 10.2], [2.61, 8.93, 5.64], [4.8, 6.54, 1.67], [0.61, 9.1, 2.82], [10.62, 2.73, 1.68], [3.1, 9.85, 8.84], [0.86, 0.21, 10.75], [2.54, 6.15, 4.09], [8.74, 4.82, 9.83], [10.32, 3.22, 7.55], [5.76, 6.72, 5.14], [7.67, 5.0, 2.42], [3.04, 2.69, 8.68], [2.35, 1.42, 2.43], [10.72, 5.92, 1.7], [4.7, 3.79, 3.66], [8.3, 8.16, 7.31], [7.15, 1.69, 3.58], [2.28, 6.2, 7.91], [2.75, 4.35, 0.51], [10.18, 10.92, 5.32], [1.54, 2.75, 5.42]], "O": [[10.66, 4.13, 5.69], [5.57, 4.55, 1.72], [6.89, 3.68, 3.72], [9.44, 8.28, 8.92], [6.26, 7.04, 0.32], [10.04, 1.16, 0.47], [7.88, 10.85, 0.0], [3.38, 3.16, 2.22], [8.74, 1.53, 2.36], [9.17, 4.78, 7.9], [8.4, 1.15, 5.06], [10.3, 9.69, 0.69], [1.43, 10.64, 1.8], [9.54, 4.24, 2.32], [6.85, 6.4, 6.85], [9.79, 7.14, 6.51], [10.1, 10.54, 3.29], [1.52, 9.39, 10.04], [6.5, 10.79, 3.41], [4.31, 6.15, 8.15], [5.71, 0.22, 6.48], [2.51, 1.23, 4.44], [3.91, 7.35, 5.48], [0.63, 2.39, 3.31], [4.21, 2.97, 10.64], [7.3, 8.21, 5.11], [6.17, 1.93, 1.66], [10.43, 0.12, 9.29], [8.03, 9.17, 2.27], [6.63, 6.67, 3.16], [8.82, 10.03, 6.52], [2.79, 5.85, 1.95], [9.81, 3.07, 9.77], [0.56, 7.68, 1.32], [7.67, 4.26, 0.5], [6.73, 8.33, 8.82], [2.37, 4.4, 9.49], [0.02, 1.54, 6.12], [1.43, 6.29, 5.99], [8.82, 6.67, 1.94], [4.47, 8.29, 2.52], [0.54, 5.77, 3.59], [1.45, 2.02, 0.67], [7.17, 2.29, 9.98], [3.19, 2.07, 6.65], [1.34, 3.43, 7.51], [2.52, 8.24, 7.62], [4.09, 5.93, 10.79], [9.07, 1.69, 7.85], [7.53, 10.93, 8.69], [4.79, 3.49, 8.12], [2.06, 8.11, 3.76], [4.51, 5.81, 3.65], [8.73, 5.81, 4.36], [1.06, 6.78, 9.24], [5.76, 9.85, 0.73], [7.09, 2.93, 6.85], [0.83, 9.81, 5.14], [0.73, 4.37, 0.93], [5.13, 1.94, 4.45], [3.99, 10.09, 4.49], [3.13, 10.5, 6.88], [9.93, 6.13, 10.7], [3.94, 0.38, 1.92], [10.14, 7.97, 3.94], [2.81, 4.15, 4.65], [6.72, 5.27, 9.19], [4.48, 8.57, 9.71], [5.37, 4.73, 5.64], [4.88, 10.99, 9.23], [2.31, 0.83, 9.36]], "Ta": [[8.31, 7.78, 3.51], [4.12, 0.7, 5.62], [8.99, 10.69, 1.61], [5.41, 6.82, 9.61], [6.17, 4.44, 7.35], [6.23, 9.94, 9.88], [8.91, 1.13, 9.71], [6.03, 3.06, 0.27], [5.06, 10.06, 2.47], [10.42, 5.95, 5.22]]}}, "density": {"method": "The volume that VASP's r²SCAN+rVV10 gave after the learned potential's quench.", "known_error": "It was 4% from the measured density (root mean square) in 45 oxide glasses and dense films.", "g_per_cm3": 8.81}, "thermal_conductivity": {"method": "Calculated by the harmonic theory of Allen and Feldman, in r²SCAN+rVV10 without spin, by our plane-wave PAW DFT code. That relaxed the cell's atoms again at its volume, to 0.003 eV/Å, and found its force constants by perturbation theory, at 500 eV and Γ. They were interpolated to 4×4×4 wavevectors, with the long-ranged forces of the Born charges. A mode's diffusivity sums its couplings to the others by the heat flux, and we gave that sum's delta function a Gaussian's standard deviation of 1.1 meV, which is four spacings of the lower half of the modes. The modes have Bose–Einstein statistics, and the structure is frozen at every temperature. Anharmonicity, the long free paths of sound waves, any electrons' heat and a film's interfaces are left out.", "known_error": "It usually reads low, and it failed its check on films. For about 55 bulk oxide glasses at room temperature, it gave a median 0.8 of the measured value, and 0.65 to 1.1 for eight in ten. About a quarter of those were measured as diffusivities, which we multiplied by our own heat capacities. For 19 oxide and nitride films the median was 0.8 too, but that range was 0.5 to 1.6, and it predicted the changes between one laboratory's films no better than assuming none. In–Zn and In–Ga–Zn oxides read 0.45 to 0.75, and no oxide of Hf or Zr could be checked. Other temperatures are nearly unchecked, and the cold values can be much lower still, as Si₃N₄'s was at 100 K.", "at_300_k_w_per_m_k": 0.814, "along_x_y_and_z_at_300_k_w_per_m_k": [0.851, 0.792, 0.798], "by_temperature_w_per_m_k": {"100 K": 0.411, "150 K": 0.559, "200 K": 0.671, "250 K": 0.754, "300 K": 0.814, "400 K": 0.891, "500 K": 0.935, "600 K": 0.961}}, "dielectric_response": {"method": "Perturbation theory in r²SCAN+rVV10 by our DFT code, on a shifted 2×2×2 mesh, with the ions' part from the harmonic modes at Γ. One soft mode can dominate that part in a cell.", "known_error": "These weren't themselves checked against measurements. In 356 oxide cells both constants were a median 2% above those of a method in VASP, whose static constant erred by about 25% against measured oxides. That one was 1.6 to 1.8 times too high for five of nine films with much La or Zr, and only 0.4 to 0.6 of the four highest measured constants, those of Nb₂O₅, SrTa₂O₆, LaLuO₃ and a bismuth borate.", "electronic_dielectric_constant": 4.35, "static_dielectric_constant": 19.7, "mean_born_charges_e": {"Hf": 5.13, "O": -2.49, "Ta": 5.85}}, "run_times": ["r²SCAN+rVV10 relaxation, perturbation theory with a field and Allen–Feldman sums in our DFT code (104 atoms): 979 s on 16 vCPUs (AMD EPYC)."]}